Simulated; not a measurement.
{"formula": "Rb2AgCrCl6", "space_group": "P-3m1", "property": "effective masses", "method": {"name": "r²SCAN+U+rVV10 without spin–orbit coupling or phonons, as the bare bands' conductivity masses, averaged over each edge's carriers at 300 K", "program": "The DFT code and BoltzTraP2 26.3.1"}, "notes": ["A carrier's mass is the harmonic mean over directions.", "The distance to the next band is the least at one k-point, among the states within 0.1 eV of the edge.", "The masses are averaged over magnetic domains.", "The moments are held in their order, which a real crystal may have lost at 300 K. Another order, even of nearly the same energy, can halve or double a heavy mass.", "Values are capped at 50 mₑ. A heavier mass is only rough, and the interpolation's noise can make it far too light.", "These masses can depend strongly on the U, and with the same U two codes differed by a quarter in one of our tests. Real carriers in such a crystal may hop as small polarons, which are left out.", "The remaining notes are on the crystal's structure and ground state.", "In our tests on five chlorides and bromides, the gap in r²SCAN with a U was up to 1.5 eV too narrow.", "r²SCAN+U+rVV10 can choose the wrong magnetic order, or give one to a crystal that really has none."], "caution": "Some of these results are doubtful; see the notes after them.", "structure": {"cell": {"a": 6.931, "c": 6.403}, "sites": [["Rb", "2d", "1/3", "2/3", 0.2772], ["Ag", "1a", 0, 0, 0], ["Cr", "1b", 0, 0, 0.5], ["Cl", "6i", 0.1629, 0.8371, 0.7107]], "relaxed_in": "r²SCAN+U+rVV10 (U = 1 eV on Cr)", "starting_structure": "a calculated one, made by putting other elements into a structure from the Materials Project or the Crystallography Open Database and relaxing it with the learned potential PET-OMat"}, "values": {"electron_mass_mₑ": 3.6, "electron_masses_by_direction_mₑ": {"in the ab plane": 2.4, "along c": "over 50"}, "electron_density_of_states_mass_mₑ": 7.0, "effective_density_of_conduction_states_at_300_K_per_cm3": 4.7e+20, "distance_to_the_next_conduction_band_of_its_spin_eV": 0.09, "hole_mass_mₑ": 10, "hole_masses_by_direction_mₑ": {"in the ab plane": 9.0, "along c": 15}, "hole_density_of_states_mass_mₑ": 16, "effective_density_of_valence_states_at_300_K_per_cm3": 1.5e+21, "distance_to_the_next_valence_band_of_its_spin_eV": 0.0}, "ground_state": {"method": "r²SCAN+U+rVV10", "program": "dft", "energy_above_hull_meV_per_atom": 16, "magnetic_order": "antiferromagnetic"}, "notes_on_the_results": {"notes": ["Electrons: 2.44 mₑ in the ab plane and 290 along c, with a harmonic mean of 3.64. Their density-of-states mass, with all bands and valleys, is 7.02 mₑ. At the edge's own wavevector, the next band of its spin lies 0.20 eV higher. Among the states within 0.1 eV of the edge, that vertical distance falls to about 0.09 eV.", "The magnetic cell is twice as large as the crystal's primitive cell. That folds the bands, so the next band can be the same one, brought from another wavevector."], "on_the_method": {"known_error": "We have no test on magnets or on bands as narrow as its electrons' and holes', whose masses depend strongly on the functional and the U, and whose real carriers often hop as small polarons."}}, "run_times": {"this_property": ["r²SCAN+U+rVV10 single point with band energies, 6 runs (20 atoms, 108 k-points, spin-polarised): from 27 s (bands at 1 k-point) to 2.7 min (bands at 320 k-points) on 16 vCPUs (Intel Xeon), summing to 10 min.", "BoltzTraP2, band interpolation and Boltzmann transport (20 atoms, 12 bands, 489 irreducible k-points): 5 s on 4 vCPUs (AMD EPYC).", "Together these used 2.7 vCPU-hours."]}}